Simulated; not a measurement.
{"formula": "SnAs2Te4", "space_group": "R-3m", "property": "effective masses", "method": {"name": "r²SCAN+rVV10 without spin–orbit coupling or phonons, as the bare bands' conductivity masses, averaged over each edge's carriers at 300 K", "program": "The DFT code and BoltzTraP2 26.3.1", "known_error": "Our tests don't cover masses that fail their checks, or that are from a gap under 0.1 eV."}, "notes": ["The remaining notes are on the crystal's structure and ground state.", "The ground state's two gaps alone don't show whether spin–orbit coupling has inverted the bands.", "With spin–orbit coupling a gap in r²SCAN+rVV10 is usually too narrow, unless the bands are inverted, so it needn't be nearer the real one than the gap without."], "caution": "Some of these results are doubtful; see the notes after them.", "structure": {"cell": {"a": 4.167, "c": 40.628}, "sites": [["Sn", "3a", 0, 0, 0], ["As", "6c", 0, 0, 0.4265], ["Te", "6c", 0, 0, 0.1304], ["Te", "6c", 0, 0, 0.2852]], "relaxed_in": "r²SCAN+rVV10", "starting_structure": "a calculated one from the Alexandria database"}, "values": {"electron_mass_mₑ": null, "hole_mass_mₑ": null}, "ground_state": {"method": "r²SCAN+rVV10", "program": "dft", "energy_above_hull_meV_per_atom": 30, "magnetic_order": "none"}, "notes_on_the_results": {"notes": ["Carrier masses, by BoltzTraP2 on the DFT code's bands in r²SCAN+rVV10 without spin–orbit coupling, whose gap is 0.25 eV. They are averaged over the carriers in all of a band edge's valleys at 300 K, with one relaxation time. Below, k is in the reciprocal axes of the conventional cell. The figures in these notes are only a guide, and aren't given as values.", "Electrons, whose edge lies at a point near k = (0.08, 0.08, 1.5): 0.069 mₑ in the ab plane and 0.25 along c, with a harmonic mean of 0.091. Their band comes within 0.02 eV of that edge at a point near k = (0, 0.07, 0.41). Their density-of-states mass, with all bands and valleys, is 0.43 mₑ. At the edge's own wavevector, the next band lies 0.52 eV higher. Among the states within 0.1 eV of the edge, that vertical distance falls to about 0.11 eV.", "Holes, whose edge lies at a point near k = (0.15, 0, 0.76): 0.18 mₑ in the ab plane and 0.098 along c, with a harmonic mean of 0.14. Their density-of-states mass, with all bands and valleys, is 0.58 mₑ. At the edge's own wavevector, the next band lies 0.75 eV lower. Among the states within 0.1 eV of the edge, that vertical distance falls to about 0.53 eV.", "The interpolation failed our checks on a uniform k-mesh of 256 points, so these masses are from one of 2,000, with any finer points near the band edges.", "These masses aren't settled, since they fail our usual checks: an interpolated band edge lies 32 meV from the calculated one.", "The remaining notes are on the crystal's structure and ground state.", "In r²SCAN+rVV10, a gap as narrow as this crystal's is often half the real one, or less."]}, "run_times": {"this_property": ["r²SCAN+rVV10 single point with band energies, 5 runs (7 atoms, 128 k-points): from 7 s (bands at 1 k-point) to 17 s (bands at 88 k-points) on 4 vCPUs (AMD EPYC), summing to 51 s.", "r²SCAN+rVV10 single point with band energies, 22 runs (7 atoms, 128 k-points): from 7 s (bands at 248 k-points) to 42 s (bands at 1,681 k-points) on 16 vCPUs (AMD EPYC), summing to 7.4 min.", "BoltzTraP2, band interpolation and Boltzmann transport (7 atoms, 5 bands, 712 irreducible k-points): 20 s on 4 vCPUs (AMD EPYC).", "BoltzTraP2, band interpolation and Boltzmann transport, 2 runs (7 atoms, 5 bands): 2.6 min (2,067 irreducible k-points) and 14 min (5,758 irreducible k-points) on 32 vCPUs (Intel Xeon).", "Together these used 11 vCPU-hours."]}}